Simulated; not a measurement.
{"fragment": "CH2C", "formula": "C2H2", "face": "Al₃Sc(111)", "about": "Part of a network of reactions for the thermal atomic layer deposition of Al3Sc on itself. The slab was cut from the crystal at rev-vdW-DF2's lattice (a = 4.094 Å), and is 7.3 Å thick, with its lowest 50% of atoms held and Al and Sc outermost. In rev-vdW-DF2 it had the lowest surface energy of 9 endings of 5 low-index faces that aren't polar, each in its smallest cell, at chemical potentials midway between those of the film's equilibria with its two neighbouring solids. In rev-vdW-DF2's tests of this slab with Cl, CO and an adatom, a finer k-mesh than the energies' moved an energy of adsorption by up to 0.03 eV (2.3%), a wider cell (where the site was the same) by 0.04 eV (2.8%), and more held layers by 0.11 eV (7.6%), where the percentages are of those energies' mean size.", "method": "Plane-wave PAW DFT. rev-vdW-DF2 made the structures and vibrations, from starts that learned potentials proposed, and r²SCAN+rVV10, optB88-vdW and RPBE are single points on those structures. optB88-vdW is close kin to rev-vdW-DF2, so their agreement shows little, and RPBE has no dispersion, so it binds large fragments too weakly. A star marks what is adsorbed. Each fragment is alone in its cell on a clean face, where a film that grows is crowded and rough. Energies are electronic, with no zero-point energy unless they say so. The slab is Al48Sc16, with its lowest 32 atoms held, in a cell of 1.16 nm² by 22.5 Å, with a dipole correction. Its k-mesh is 2×2 shifted for structures and 3×3 shifted for energies, which are extrapolated from a Gaussian smearing of 0.2 eV. Each energy had a search for lower electronic states. rev-vdW-DF2's also tested for a magnet, and the other methods have spin only where it found one. Free molecules and solids were relaxed in rev-vdW-DF2 too, in cells and meshes of their own, and each method has one cutoff for them and the slab. Atoms count as bonded within 1.22 times the sum of their covalent radii plus 0.1 Å, and hollows of different stacking aren't told apart. Wavenumbers are with the slab held still, so by the reduced mass the stretch of a bond to one of its atoms is too low, by up to about half where that atom is much the lighter.", "search": "The learned potential PET-MAD relaxed 40 starts, which were made by docking it at random sites. It then tried 16 changes to the lowest. Another learned potential relaxed 96 more starts. DFT relaxed 4 of the proposed structures.", "known_errors": ["Against 9 binding energies of H, O and small molecules on Ru, Rh and Ir, derived from measurements, the mean absolute error was 0.33 eV (29% of the mean size) in rev-vdW-DF2, 0.49 (43%) in r²SCAN+rVV10, 0.33 (29%) in optB88-vdW and 0.29 (25%) in RPBE. In rev-vdW-DF2, all of them were too strong. RPBE's error is mostly that of NH₃ and two alkanes, which it binds too weakly or not at all. In rev-vdW-DF2, 7 differences between them of over 0.2 eV (0.61 on average) were 25% off, and 100% had the right sign. So rev-vdW-DF2 missed our pass mark (0.2 eV and 25%, with differences under 50% off and 85% right in sign). Trends between faces are barely tested. No measured case had a halogen, a precursor or a large ligand, or was on Mo or a compound.", "A random 75 early fragments were searched again, about three times as hard and from another seed. In rev-vdW-DF2 that found a state over 0.1 eV lower (3% of a mean formation energy) in 6 of them, by at most 0.8 eV. The larger ones among them had had about 50 to 65 starts on PET-MAD, where later ones have 112."], "formation_energy_eV": {"reaction": "2 CH4(g) → CH2C* + 3 H2(g)", "rev-vdW-DF2": 2.33, "r²SCAN+rVV10": 2.6, "optB88-vdW": 2.23, "RPBE": 2.95, "range": "0.72 eV, 28% of their mean size (0.37 eV without RPBE)", "signs": "agree"}, "in_rev-vdW-DF2": {"bonded": "C to 2 Al and 1 Sc", "bonds_to_the_slab_Å": {"C1–Al(s)": [2.05, 2.05], "C1–Sc(s)": [2.25]}, "own_bonds_Å": {"C1–C2": 1.35, "C2–H3": 1.1, "C2–H4": 1.1}, "bader_charge_e": -1.49, "bader_charges_e": {"C1": -1.45, "C2": -0.09, "H3": 0.03, "H4": 0.03}, "work_function_eV": {"clean": 4.43, "with_it": 4.24}, "d_band_centre_of_the_bonded_atoms_when_clean_eV": 1.95, "largest_move_of_a_slab_atom_Å": 0.13, "wavenumbers_cm-1": "129 156 287 396 408 526 930 1025 1364 1504 2965 3031", "poses_and_their_eV_above_it_on_the_structures_mesh": [["C to 2 Al and 1 Sc", 0.0], ["C to 2 Al and 1 Sc", 0.03], ["C to 2 Al and 1 Sc", 0.05], ["C to 3 Al and 1 Sc; C to 1 Al and 1 Sc", 0.67]], "structure_Å": "C1 0.00 0.00 1.15; C2 0.50 0.29 2.38; H3 0.23 1.20 2.93; H4 1.16 -0.40 2.92; Sc(s) 1.57 0.91 -0.18; Al(s) -1.38 0.98 0.00; Al(s) 0.16 -1.69 0.01"}, "run_times": ["a search for a fragment's poses with the learned potential PET-MAD (68 atoms): 165 s on 16 vCPUs (AMD EPYC).", "relaxations with a learned potential, and not DFT (68 atoms): 8 s on one shared H100.", "rev-vdW-DF2 relaxation of a slab, 5 runs (64 to 68 atoms): 17 to 111 s each on 16 vCPUs (AMD EPYC, Intel Xeon).", "rev-vdW-DF2 single point on a slab, with a search for lower electronic states, 3 runs (64 to 68 atoms): 12 to 145 s each on 16 vCPUs (AMD EPYC).", "r²SCAN+rVV10 single point on a slab, with a search for lower electronic states, 2 runs (64 to 68 atoms): 69 to 75 s each on 16 vCPUs (AMD EPYC).", "optB88-vdW single point on a slab, with a search for lower electronic states, 2 runs (64 to 68 atoms): 29 to 42 s each on 16 vCPUs (AMD EPYC).", "RPBE single point on a slab, with a search for lower electronic states, 2 runs (64 to 68 atoms): 21 to 25 s each on 16 vCPUs (AMD EPYC).", "rev-vdW-DF2 force constants of an adsorbate by finite differences in the DFT code (68 atoms): 288 s on 16 vCPUs (AMD EPYC)."]}